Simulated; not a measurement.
{"formula": "FeCo7", "space_group": "Cmmm", "property": "optical response and colour of a metal", "method": {"name": "r²SCAN", "program": "dft", "known_error": "In our tests on 21 metals, its reflectance near 633 nm missed the measured one by 4 percentage points in the median, but by 19 to 28 in copper, TiN and AuAl₂, and in an earlier test by 38 in VN."}, "notes": ["The spectrum is that of independent particles, without local fields or spin–orbit coupling. The free electrons' damping isn't calculated, but taken as 0.1 eV. The transitions between bands are smeared by 0.1 eV, and their lifetimes, which would smooth peaks and dips, are left out.", "A reflectance is a flat surface's at normal incidence, and the colour is that of its mirror reflection in daylight. They and ε are means over polarisations. The film is free-standing and has that mean ε, and the sunlight is AM1.5G. The sphere is far smaller than the wavelength, and a value for a range is a mean over photon energy. The dip is the lowest clear local minimum from 390 to 750 nm, and its place is only rough.", "These are the figures of the magnetic order that is given, and can change much with that order. The plasma energy and colour can be far off if the moments are false.", "The lowest plasmon is taken as the first energy at which ε₁ rises through zero with an ε₂ under 2, or under 5 if that zero is sharp. The strongest peak of energy loss can lie far higher. Over 8 eV ε₁ often grazes zero, so the plasmon can be many eV wide, and another zero could have counted. Its energy hasn't been tested against measurement.", "The remaining notes are on the crystal's structure and ground state.", "r²SCAN puts the magnetic metals Cr, Fe and Co too low in energy beside many of their compounds, so one that has been made can seem unstable, most of all where that element is among its competing phases.", "r²SCAN can give a metal moments that are too large, or that the real one lacks, and can choose the wrong order."], "structure": {"cell": {"a": 4.971, "b": 9.956, "c": 3.539}, "sites": [["Fe", "2a", 0, 0, 0], ["Co", "2b", 0.5, 0, 0], ["Co", "4i", 0, 0.253, 0], ["Co", "8q", 0.2473, 0.3735, 0.5]], "relaxed_in": "r²SCAN", "starting_structure": "a calculated one from the Alexandria database"}, "values": {"unscreened_plasma_energy_of_free_electrons_eV": 7.09, "least_unscreened_plasma_energy_over_polarisations_eV": 6.89, "polarisation_of_plasmon_and_onset": "none, as they are those of the mean ε", "lowest_plasmon_eV": 12.07, "interband_onset_eV": null, "reflectance_percent": {"450 nm": 55, "550 nm": 64, "633 nm": 64, "650 nm": 64}, "permittivity_at_633_nm": {"ε1": -8.4, "ε2": 23}, "dip_in_reflectance": {"wavelength_nm": 420, "reflectance_percent": 54}, "interband_ε2": {"0.5 eV": 56, "0.75 eV": 37, "1 eV": 26, "1.25 eV": 22, "1.5 eV": 21, "2 eV": 22, "3 eV": 16, "5 eV": 4.4}, "plasmonic_quality_−ε1/ε2_at_633_nm": 0.36, "colour_CIELAB": {"L*": 83, "a*": -2, "b*": 7, "C*": 7}, "sunlight_absorbed_by_an_opaque_piece_percent": 31, "daylight_through_a_10_nm_film_percent": 21, "width_of_hyperbolic_range_eV": 0.0, "absorption_of_a_small_sphere_in_water_um2_per_um3": {"400 to 700 nm": 15, "700 to 1350 nm": 4.3}, "mean_interband_ε2_from_800_to_2500_nm": 31}, "ground_state": {"method": "r²SCAN", "program": "dft", "energy_above_hull_meV_per_atom": 44, "magnetic_order": "ferromagnetic"}, "notes_on_the_results": {"notes": ["The free electrons' plasma energy is 7.09 eV (6.9 along a, 6.9 along b and 7.5 along c). With the transitions between bands, the lowest plasmon lies at 12.07 eV, where the mean ε₁ rises through zero and ε₂, with the free electrons' part, is 1.7.", "Up to 8 eV, the mean ε₂ of the transitions between bands has a local peak of 5.4 at 7.4 eV. It is already over 1 at 0.3 eV, the lowest energy that is looked at, so no onset is given. A clear window, in which it stays under 1 just above the plasmon, is looked for only where the plasmon lies under 5 eV.", "The absorption of a small sphere of it in water has no strong, clear peak between 0.5 and 5 eV, but rises to 116 μm² per μm³ by 5 eV. The sphere's plasmon needs ε₁ near −3.5 and a small ε₂."]}, "run_times": {"this_property": ["r²SCAN single point with independent-particle optics (8 atoms, 960 k-points, 70 empty bands, spin-polarised): 51 min on 16 vCPUs (AMD EPYC)."]}}